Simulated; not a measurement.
{"formula": "Na4CeNp3N8", "space_group": "R-3m", "property": "band gap", "method": {"name": "HSE06, without phonons or spin–orbit coupling", "program": "dft", "known_error": "We have no test on such magnets, and in our tests on four magnetic dioxides of actinides HSE06 missed the measured gap by 0.3 eV on average."}, "notes": ["Whether the gap is direct is left open, since the calculated cell is nearly 4 copies of a smaller one, whose bands it folds together.", "HSE06 with spin–orbit coupling isn't set up here for magnets.", "Spin–orbit coupling, which is left out, splits a partly filled f shell, and may change this gap markedly.", "The remaining notes are on the crystal's structure and ground state.", "r²SCAN leaves the 4f electron of trivalent Ce at the Fermi level, which can make an insulator a metal. A partly filled 4f shell has several states in r²SCAN, and a calculation can end in one that is up to 0.1 eV per atom above the lowest.", "A partly filled 5f shell has several states in r²SCAN, and a calculation can end in one that is up to 0.1 eV per atom above the lowest, with another gap and another ranking of the magnetic orders. In our tests, r²SCAN's volumes for metals with moments on uranium, plutonium or americium ran from 6% too small to 15% too large.", "The ground state's moments on neptunium are the spins alone, without the orbital moments that spin–orbit coupling brings. The real moments on neptunium, and their order, may be quite different, and in many such metals they vanish.", "r²SCAN can give a metal moments that are too large, or that the real one lacks, and can choose the wrong order."], "caution": "Some of these results are doubtful; see the notes after them.", "values": {"band_gap_eV": 0.87, "gap_type": null, "least_direct_gap_eV": null, "band_gap_with_spin_orbit_eV": null}, "structure": {"cell": {"a": 7.011, "c": 16.766}, "sites": [["Na", "3a", 0, 0, 0], ["Na", "9e", 0.5, 0, 0], ["Ce", "3b", 0, 0, 0.5], ["Np", "9d", 0.5, 0, 0.5], ["N", "6c", 0, 0, 0.2295], ["N", "18h", 0.1576, 0.8424, 0.1061]], "relaxed_in": "r²SCAN", "starting_structure": "a calculated one from the Alexandria database"}, "ground_state": {"method": "r²SCAN", "program": "dft", "energy_above_hull_meV_per_atom": 15, "band_gap_eV": 0.0, "band_gap_with_spin_orbit_eV": 0.0, "magnetic_order": "ferromagnetic", "kind_of_order_is_decided_in_this_method": false}, "notes_on_the_results": {"notes": ["HSE06's state is the lower of two that were found with the d or f orbitals filled differently, by 21 meV per atom.", "The structure was relaxed as a metal's, since r²SCAN leaves it no gap.", "The remaining notes are on the crystal's structure and ground state.", "The magnetic order is undecided, since the lowest states are too close to rank with confidence.", "The ground state's Fermi level lies about 0.3 eV above a gap of about 0.4 eV, with 2 electrons between them for every 16 atoms. DFT can miss strong correlation in the 5f bands of neptunium, so the real states at the Fermi level may be quite different."]}, "run_times": {"this_property": ["HSE06 single point with band energies, 3 runs (16 atoms, 4×4×4 k-mesh, spin-polarised): from 5.2 min (bands at 3 k-points) to 16 min (bands at 7 k-points) on 16 vCPUs (Intel Xeon), summing to 34 min.", "PBEsol+U single point, 2 runs (16 atoms, 16 k-points, spin-polarised): 32 to 47 s each on 4 vCPUs (Intel Xeon).", "PBEsol+U search for the lowest filling of the orbitals (16 atoms, 16 k-points, spin-polarised, light settings): 4.6 min on 4 vCPUs (Intel Xeon).", "Together these used 9.4 vCPU-hours."]}}